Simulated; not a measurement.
{"formula": "MgV2Ru3", "space_group": "P4/mmm", "property": "Bader charges", "method": {"name": "r²SCAN, with Bader's analysis of the density", "program": "our DFT code", "known_error": "In our tests on over 100 crystals, our DFT code's and VASP's mean charges of an element differed by 0.01 e in the median, and by about 0.3 e at most, in perchlorates, where our DFT code's match a calculation with all the electrons."}, "notes": ["Sites are numbered by element in the order of the structure's list, and are given only where an element's atoms differ by 0.05 e or more.", "A Bader charge is not an oxidation state: in a salt it's usually smaller, and in an alloy it also counts how the atoms share the space.", "Our own script averages the atoms' charges, and gives any maximum of the density on a bond between two like atoms of a non-metal or metalloid to those atoms.", "Electrons between the atoms, as in an electride, count as an atom's unless the density has a maximum there."], "values": {"mean_charges_e": {"Mg": 1.57, "V": 1.17, "Ru": -1.3}, "charges_of_unlike_sites_e": {"Ru1": -1.0, "Ru2": -1.45}, "mean_basin_volumes_Å3": {"Mg": 5.2, "V": 9.1, "Ru": 20.0}}, "structure": {"cell": {"a": 2.998, "c": 9.282}, "sites": [["Mg", "1a", 0, 0, 0], ["V", "2g", 0, 0, 0.3314], ["Ru", "1d", 0.5, 0.5, 0.5], ["Ru", "2h", 0.5, 0.5, 0.1903]], "relaxed_in": "r²SCAN", "starting_structure": "a calculated one from the Open Quantum Materials Database"}, "ground_state": {"method": "r²SCAN", "program": "our DFT code", "energy_above_hull_meV_per_atom": 0, "magnetic_order": "none"}, "run_times": {"this_property": ["Our DFT code, r²SCAN single point with Bader charges (6 atoms, 1,024 k-points): 17 s on 4 vCPUs (AMD EPYC)."]}}